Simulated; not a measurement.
{"formula": "Rb2TlPaBr8", "space_group": "P2/m", "property": "orbital make-up of the electronic states", "method": {"name": "r²SCAN+rVV10, with Löwdin's projections of the states", "program": "our DFT code", "known_error": "In our tests on 61 crystals, our DFT code and VASP agreed within 0.05 eV on a centre and 1 point on a share nine times in ten, but another choice of orbitals often changes a share by 10 to 60% of itself, and typically moves a centre by 0.1 eV, or by 0.3 for an early metal's d and 0.7 for a metal's p."}, "notes": ["Our DFT code projects the states on free atoms' orbitals, made orthogonal by Löwdin's method, and our own script averages over energy, so counts and shares are approximate.", "A shell's centre is the mean energy of the middle 80% of its filled states, over all its element's atoms, and its marks are the means around their 10% and 90% points. Its count includes its share of the bonds, so a formally empty shell has one too.", "Energies are from the valence-band top, and states are counted down to −12 eV, or −17 for Rb 4p, Tl 6s, Tl 6p, Pa 6d and Br 4p. A shell may have gaps between its marks, so its centre is a mean and needn't be a level. Weight in a distant band can pull a mark far out, and the centre too.", "In reality the 5f states of Pa are much changed by spin–orbit coupling and by correlation, which are left out, so their figures are only a rough guide.", "The shares of the highest filled and the lowest empty state are means over any states that are degenerate with them. Those within 0.3 eV can differ, since a flatter band nearby can outweigh that state.", "The rest of the states lies in shells that aren't named, such as most elements' outer s, or in no orbital, as between the atoms. Most metals' empty p shells aren't projected on, so their neighbours' counts and shares take in part of that weight.", "The d shell of Pa is wide enough to take in part of the neighbours' states, so its weight in the filled states can be too high.", "These states are calculated without spin–orbit coupling, which would split Br 4p, Rb 4p and Tl 6p.", "The remaining notes are on the crystal's structure and ground state.", "Few compounds of Pa have been made, so a missing competing phase is likelier than usual.", "Where empty 5f levels set the gap, that in r²SCAN+rVV10 can be far narrower than a hybrid functional's, and we haven't tested it against measurement.", "With spin–orbit coupling a gap in r²SCAN+rVV10 is usually too narrow, so it needn't be nearer the real one than the gap without."], "caution": "The crystal's structure or ground state is in some doubt; see the notes after the results.", "structure": {"cell": {"a": 6.288, "b": 9.756, "c": 8.189, "beta": 88.74}, "sites": [["Rb", "2i", 0, 0.2411, 0], ["Tl", "1g", 0.5, 0, 0.5], ["Pa", "1h", 0.5, 0.5, 0.5], ["Br", "2m", 0.1408, 0, 0.2464], ["Br", "2n", 0.2827, 0.5, 0.2132], ["Br", "4o", 0.2459, 0.3005, 0.6224]], "relaxed_in": "r²SCAN+rVV10", "starting_structure": "a calculated one from the Alexandria database"}, "values": {"filled_shells": {"Rb 4p": {"electrons_per_atom": 6.0, "centre_eV": -10.23, "lower_mark_eV": -10.3, "upper_mark_eV": -10.1}, "Tl 6s": {"electrons_per_atom": 2.0, "centre_eV": -3.82, "lower_mark_eV": -4.8, "upper_mark_eV": -0.4}, "Tl 6p": {"electrons_per_atom": 0.7, "centre_eV": null, "lower_mark_eV": null, "upper_mark_eV": -1.0}, "Pa 6d": {"electrons_per_atom": 2.6, "centre_eV": null, "lower_mark_eV": null, "upper_mark_eV": -3.1}, "Pa 5f": {"electrons_per_atom": 1.6, "centre_eV": -2.64, "lower_mark_eV": -3.0, "upper_mark_eV": -1.9}, "Br 4p": {"electrons_per_atom": 5.3, "centre_eV": -2.43, "lower_mark_eV": -4.0, "upper_mark_eV": -0.7}}, "shares_within_0.3_eV_of_the_valence_band_top_percent": {"Br 4p": 80, "Tl 6s": 15, "Pa 5f": 1, "the rest": 3}, "shares_within_0.3_eV_of_the_conduction_band_bottom_percent": {"Pa 5f": 93, "Br 4p": 6, "the rest": 1}, "shares_of_the_highest_filled_state_percent": {"Br 4p": 81, "Tl 6s": 16, "Pa 5f": 2, "the rest": 2}, "shares_of_the_lowest_empty_state_percent": {"Pa 5f": 100}}, "ground_state": {"method": "r²SCAN+rVV10", "program": "our DFT code", "energy_above_hull_meV_per_atom": 97, "magnetic_order": "none"}, "notes_on_the_results": {"notes": ["Part of Tl 6p lies far down, among the s bands, which pull its lower mark down to −13.9 eV, and can pull its centre too, which comes out at −3.98 eV, so neither is given as a value.", "Part of Pa 6d lies far down, among the s bands, which pull its lower mark down to −15.3 eV, and can pull its centre too, which comes out at −5.44 eV, so neither is given as a value.", "The highest energy at which Rb 4p holds most of the states is −10.03 eV, and the next band begins 5.20 eV above that.", "The remaining notes are on the crystal's structure and ground state.", "The crystal's relaxation moved far from the starting structure."]}, "run_times": {"this_property": ["Our DFT code, r²SCAN+rVV10 single point with density of states (12 atoms, 60 k-points, 378-point k-mesh for the density of states): 26 s on 16 vCPUs (AMD EPYC)."]}}